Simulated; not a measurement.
{"formula": "K2PdVS4", "space_group": "Fddd", "property": "orbital make-up of the electronic states", "method": {"name": "r²SCAN+rVV10, with Löwdin's projections of the states", "program": "our DFT code", "known_error": "In our tests on 61 crystals, our DFT code and VASP agreed within 0.05 eV on a centre and 1 point on a share nine times in ten, but another choice of orbitals often changes a share by 10 to 60% of itself, and typically moves a centre by 0.1 eV, or by 0.3 for an early metal's d and 0.7 for a metal's p."}, "notes": ["Our DFT code projects the states on free atoms' orbitals, made orthogonal by Löwdin's method, and our own script averages over energy, so counts and shares are approximate.", "A shell's centre is the mean energy of the middle 80% of its filled states, over all its element's atoms, and its marks are the means around their 10% and 90% points. Its count includes its share of the bonds, so a formally empty shell has one too.", "Energies are from the Fermi level, and states are counted down to −12 eV, or −17 for K 3p, V 3d and S 3p. A shell may have gaps between its marks, so its centre is a mean and needn't be a level. Weight in a distant band can pull a mark far out, and the centre too.", "Densities of states are of both spins, and are converged to about 5%, except beside narrow peaks and in dips. Those at the Fermi level are averaged over about 0.1 eV, so beside a steep edge they take in its tail.", "The empty d shell of K isn't projected on, though those of Ca, Sr and Ba are. So the other atoms' figures take in part of that weight, and can read up to about a fifth higher than they would beside one of those three.", "The rest of the states lies in shells that aren't named, such as most elements' outer s, or in no orbital, as between the atoms. Most metals' empty p shells aren't projected on, so their neighbours' counts and shares take in part of that weight."], "caution": "The crystal's structure or ground state is in some doubt; see the notes after the results.", "structure": {"origin_choice": 2, "cell": {"a": 5.564, "b": 12.794, "c": 21.698}, "sites": [["K", "16g", 0.125, 0.125, 0.3024], ["Pd", "8a", 0.125, 0.125, 0.125], ["V", "8b", 0.125, 0.125, 0.625], ["S", "32h", 0.0983, 0.272, 0.8189]], "relaxed_in": "r²SCAN+rVV10", "starting_structure": "a calculated one from the Alexandria database"}, "values": {"filled_shells": {"K 3p": {"electrons_per_atom": 6.0, "centre_eV": -13.87, "lower_mark_eV": -14.0, "upper_mark_eV": -13.5}, "Pd 4d": {"electrons_per_atom": 8.9, "centre_eV": -2.93, "lower_mark_eV": -4.7, "upper_mark_eV": -0.5}, "V 3d": {"electrons_per_atom": 3.8, "centre_eV": -2.78, "lower_mark_eV": null, "upper_mark_eV": -0.9}, "S 3p": {"electrons_per_atom": 4.7, "centre_eV": -3.03, "lower_mark_eV": -4.6, "upper_mark_eV": -0.7}}, "states_at_the_fermi_level_per_eV_per_atom": 0.54, "mean_states_per_eV_per_atom_in_ranges_from_the_fermi_level": {"−1.5 to 0 eV": 0.57, "−0.3 to 0 eV": 0.82, "0 to 0.3 eV": 0.24, "0 to 1.5 eV": 0.21}, "shares_at_the_fermi_level_percent": {"S 3p": 56, "Pd 4d": 29, "V 3d": 11, "the rest": 4}, "states_at_the_fermi_level_per_eV_per_atom_of_its_element": {"Pd 4d": 1.28, "V 3d": 0.49, "S 3p": 0.61}}, "ground_state": {"method": "r²SCAN+rVV10", "program": "our DFT code", "energy_above_hull_meV_per_atom": 82, "magnetic_order": "antiferromagnetic", "kind_of_order_is_decided_in_this_method": false}, "notes_on_the_results": {"notes": ["Part of V 3d lies far down, among the s bands, which pull its lower mark down to −6.3 eV, so that isn't given as a value.", "Within 1.5 eV of the Fermi level the density of states, per eV and atom and averaged over about 0.1 eV, is highest (1.18) at −1.40 eV. It stays above half of that from −1.53 to −1.27 eV, which reaches beyond those 1.5 eV. Unaveraged, it is under 0.002, as in a gap or a very light band, from about +0.63 to +1.23 eV.", "The remaining notes are on the crystal's structure and ground state.", "The magnetic order is undecided, since the lowest states are too close to rank with confidence. Only some starts reach its moments, and DFT often gives such a metal moments that the real one lacks, so this one's may not be real."]}, "run_times": {"this_property": ["Our DFT code, r²SCAN+rVV10 single point with density of states, 3 runs (16 atoms, 13×13×13 k-mesh for the density of states, spin-polarised): from 8.8 min (7×7×7 k-mesh) to 18 min (11×11×11 k-mesh) on 16 vCPUs (Intel Xeon), summing to 38 min."]}}